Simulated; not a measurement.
{"material": "amorphous Ti₁O₁.₇₁N₀.₁₉ on SiGe₃", "family": "amorphous insulators on silicon, germanium and other cubic channels", "design": {"channel": "SiGe3", "host": "Ti", "guest": null, "share": 0.1, "nitrogen": 0.1}, "what": "one periodic stack of amorphous Ti₁O₁.₇₁N₀.₁₉ and SiGe₃(001), with two interfaces", "formula": "Ti44Ge64N10O89Si24", "method": "A stack is periodic, with two abrupt interfaces on SiGe₃(001), and has no native oxide, interlayer, hydrogen or fixed charge. The insulator has just enough extra anions to take the electrons of the faces' cut bonds. The channel is an unstrained, ordered cell of eight atoms, and not a random alloy. The insulator was melted and quenched between the faces by the learned potential PET-MAD, with every mass set to 25 u, under restraints that keep the channel whole, its back bonds free of anions, the anions apart and the film unpolarised. Then r²SCAN relaxed it for up to about eight steps at one k-point, with the channel's inner planes held, and lined up the two sides by the potentials at their atoms. The insulator's edges are medians over 6 cells of the glass alone, which PET-MAD quenched and r²SCAN relaxed. They are from PBE0 with 1/ε∞ of exact exchange, in one snapshot of PET-MAD's zero-point and 300 K vibrations. The channel's edges are HSE06's at r²SCAN's lattice, with the valence edge raised as spin–orbit coupling raises r²SCAN's. The code is our DFT code, but for the channel's lattice and spin–orbit shift and the glass's ε∞, which are VASP's.", "check_against_measurements": {"summary": "This method failed its check, against internal photoemission from one group on 12 channels and photoemission from seven groups on silicon. Between channels, a change in the insulator's conduction edge over the channel's valence edge was 0.68 eV off (root mean square), where 0.5 was allowed and predicting no change gives 0.70. A change of insulator was 0.69 eV off for electrons, against 0.64, and 0.87 for holes, against 0.92. Without silica, both were about twice as far off as predicting no change. Against internal photoemission, the conduction edges of insulators other than silica lay 0.5 eV too low on silicon, on average, and 0.5 eV too high on germanium. Barriers for holes were 0.7 eV too high on average, and Al₂O₃'s and HfO₂'s on silicon 0.9 to 2.3 eV too high. Nine of the alloy channels weren't compared, SiGe among them. The channel's gap, which the barrier for electrons subtracts, is unchecked, as are the density, the permittivity and the bonds.", "properties": {}}, "caveats": ["The potential feels no long-range field, and it sets where the ions near the interface end up, and so the interface's dipole. Melting eight pairs again in r²SCAN moved their mean barriers by up to 0.7 eV, and the standard errors leave that out.", "A stack has a gap if r²SCAN gives it over 0.3 eV at its one k-point. The others are averaged in, and the mean is unsound if they are the majority.", "By our own rule, a cell is partly crystallised if its cations' strongest Bragg peak is over half a perfect crystal's. Glassy ones have 0.15 to 0.4 of it, and some lie between.", "The hybrid's gaps of these glasses can miss those of real films by about 2 eV either way. Silica's is 9.9 eV against a measured 8.9 (Afanas'ev and Stesmans, 2000)."], "this_stack": {"electron_barrier_ev": 0.444, "hole_barrier_ev": 2.649, "r2scan_gap_at_one_k_point_ev": 0.716}, "mean_of_all_stacks": {"electron_barrier_ev": 0.588, "hole_barrier_ev": 2.506, "percent_with_a_gap": 90.0}, "partly_crystallised": false, "strongest_bragg_peak_of_the_cations": 0.196, "mean_atom_of_the_channel_faces": {"bonds_to_insulator_anions": 2.0, "bonds_to_insulator_cations": 0.0, "bonds_along_the_face": 0.0, "share_with_under_four_bonds": 0.0}, "largest_force_left_ev_angstrom": 0.054, "quench_ps": 14.7, "structure_from_learned_potential": {"lattice_angstrom": [[11.229, 0.0, 0.0], [0.0, 11.229, 0.0], [0.0, 0.0, 30.641]], "sites_fractional": [["Ge", 0.0241, 0.031, 0.4649], ["Ge", 0.2416, 0.2357, 0.4577], ["Ge", 0.0245, 0.5325, 0.4621], ["Ge", 0.242, 0.7371, 0.4481], ["Ge", 0.5247, 0.0358, 0.4608], ["Ge", 0.7332, 0.2548, 0.4583], ["Ge", 0.5027, 0.5295, 0.4601], ["Ge", 0.7246, 0.7347, 0.4479], ["Ge", 0.3748, 0.123, 0.4114], ["Ge", 0.3749, 0.6205, 0.4049], ["Ge", 0.8757, 0.131, 0.4162], ["Ge", 0.8774, 0.6206, 0.4109], ["Si", 0.1281, 0.3827, 0.4158], ["Si", 0.1248, 0.8888, 0.4138], ["Si", 0.6173, 0.3862, 0.4136], ["Si", 0.6215, 0.889, 0.4111], ["Si", 0.2502, 0.9997, 0.3669], ["Si", 0.2465, 0.4942, 0.3658], ["Si", 0.7536, 0.0043, 0.3683], ["Si", 0.748, 0.498, 0.3674], ["Ge", 0.0028, 0.2559, 0.3696], ["Ge", 0.0022, 0.7567, 0.3683], ["Ge", 0.5005, 0.2546, 0.3678], ["Ge", 0.5024, 0.7575, 0.3658], ["Ge", 0.1264, 0.1236, 0.3207], ["Ge", 0.3736, 0.3764, 0.3207], ["Ge", 0.1264, 0.6236, 0.3207], ["Ge", 0.3736, 0.8764, 0.3207], ["Ge", 0.6264, 0.1236, 0.3207], ["Ge", 0.8736, 0.3764, 0.3207], ["Ge", 0.6264, 0.6236, 0.3207], ["Ge", 0.8736, 0.8764, 0.3207], ["Ge", 0.0014, 0.9986, 0.2738], ["Ge", 0.2486, 0.2514, 0.2738], ["Ge", 0.0014, 0.4986, 0.2738], ["Ge", 0.2486, 0.7514, 0.2738], ["Ge", 0.5014, 0.9986, 0.2738], ["Ge", 0.7486, 0.2514, 0.2738], ["Ge", 0.5014, 0.4986, 0.2738], ["Ge", 0.7486, 0.7514, 0.2738], ["Ge", 0.3736, 0.1236, 0.228], ["Ge", 0.3736, 0.6236, 0.228], ["Ge", 0.8736, 0.1236, 0.228], ["Ge", 0.8736, 0.6236, 0.228], ["Si", 0.1264, 0.3764, 0.228], ["Si", 0.1264, 0.8764, 0.228], ["Si", 0.6264, 0.3764, 0.228], ["Si", 0.6264, 0.8764, 0.228], ["Si", 0.2486, 0.9986, 0.1832], ["Si", 0.2486, 0.4986, 0.1832], ["Si", 0.7486, 0.9986, 0.1832], ["Si", 0.7486, 0.4986, 0.1832], ["Ge", 0.0014, 0.2514, 0.1832], ["Ge", 0.0014, 0.7514, 0.1832], ["Ge", 0.5014, 0.2514, 0.1832], ["Ge", 0.5014, 0.7514, 0.1832], ["Ge", 0.1264, 0.1236, 0.1374], ["Ge", 0.3736, 0.3764, 0.1374], ["Ge", 0.1264, 0.6236, 0.1374], ["Ge", 0.3736, 0.8764, 0.1374], ["Ge", 0.6264, 0.1236, 0.1374], ["Ge", 0.8736, 0.3764, 0.1374], ["Ge", 0.6264, 0.6236, 0.1374], ["Ge", 0.8736, 0.8764, 0.1374], ["Ge", 0.0035, 0.9961, 0.0875], ["Ge", 0.253, 0.2479, 0.0895], ["Ge", 0.0036, 0.4949, 0.092], ["Ge", 0.2507, 0.7494, 0.0903], ["Ge", 0.5052, 0.9955, 0.0906], ["Ge", 0.7537, 0.2476, 0.0896], ["Ge", 0.5017, 0.4972, 0.0879], ["Ge", 0.749, 0.7511, 0.0888], ["Ge", 0.3832, 0.1218, 0.0449], ["Ge", 0.3661, 0.618, 0.0425], ["Ge", 0.8778, 0.122, 0.0407], ["Ge", 0.8766, 0.6178, 0.0471], ["Si", 0.1278, 0.3737, 0.0462], ["Si", 0.134, 0.873, 0.0425], ["Si", 0.6329, 0.3731, 0.044], ["Si", 0.6251, 0.8747, 0.0419], ["Si", 0.2787, 0.9823, 0.0015], ["Si", 0.2262, 0.5046, 0.9986], ["Si", 0.7307, 0.0165, 0.9989], ["Si", 0.7767, 0.4759, 0.0019], ["Ge", 0.993, 0.2721, 0.9952], ["Ge", 0.0323, 0.7101, 0.0027], ["Ge", 0.5275, 0.2303, 0.997], ["Ge", 0.4736, 0.7642, 0.9967], ["Ti", 0.6654, 0.1275, 0.7794], ["O", 0.366, 0.1125, 0.5975], ["N", 0.7673, 0.1588, 0.7239], ["O", 0.3417, 0.7266, 0.8501], ["O", 0.3313, 0.7458, 0.7389], ["Ti", 0.8984, 0.8764, 0.9209], ["O", 0.9702, 0.9853, 0.5159], ["O", 0.7544, 0.5778, 0.552], ["N", 0.6745, 0.9561, 0.7977], ["O", 0.4118, 0.2793, 0.681], ["O", 0.9413, 0.2915, 0.857], ["Ti", 0.1637, 0.0387, 0.9075], ["Ti", 0.3421, 0.4015, 0.5409], ["O", 0.8, 0.068, 0.6307], ["O", 0.9844, 0.0885, 0.7892], ["O", 0.0238, 0.0411, 0.6035], ["O", 0.9698, 0.5559, 0.8034], ["O", 0.8797, 0.3833, 0.9867], ["Ti", 0.8936, 0.4209, 0.8209], ["O", 0.0723, 0.6097, 0.7186], ["Ti", 0.0462, 0.9314, 0.76], ["N", 0.1037, 0.8057, 0.7941], ["O", 0.5404, 0.0979, 0.729], ["O", 0.4074, 0.9179, 0.8014], ["O", 0.7985, 0.9447, 0.9603], ["O", 0.3376, 0.2817, 0.5006], ["O", 0.4462, 0.6334, 0.6049], ["Ti", 0.5912, 0.2333, 0.8949], ["O", 0.7748, 0.7948, 0.4975], ["O", 0.1697, 0.506, 0.6311], ["Ti", 0.8846, 0.7408, 0.6267], ["O", 0.6751, 0.9312, 0.6964], ["O", 0.0974, 0.2326, 0.7398], ["O", 0.3814, 0.3962, 0.6035], ["Ti", 0.9096, 0.1207, 0.8416], ["N", 0.0366, 0.7057, 0.6001], ["O", 0.8363, 0.8417, 0.5757], ["N", 0.4909, 0.2778, 0.9414], ["O", 0.5505, 0.9508, 0.6086], ["O", 0.4965, 0.534, 0.7829], ["O", 0.64, 0.1186, 0.981], ["Ti", 0.8358, 0.4326, 0.6461], ["O", 0.8971, 0.3389, 0.7699], ["O", 0.4608, 0.8293, 0.6668], ["O", 0.5543, 0.7641, 0.5506], ["Ti", 0.7181, 0.735, 0.5489], ["Ti", 0.2648, 0.2586, 0.7048], ["O", 0.9062, 0.8641, 0.6607], ["Ti", 0.9307, 0.2386, 0.7256], ["O", 0.627, 0.1483, 0.4762], ["O", 0.5056, 0.1172, 0.8058], ["O", 0.5964, 0.7343, 0.7383], ["Ti", 0.0869, 0.639, 0.7774], ["O", 0.1552, 0.3104, 0.8236], ["Ti", 0.367, 0.3669, 0.9146], ["O", 0.7208, 0.5377, 0.9587], ["O", 0.51, 0.3292, 0.8552], ["Ti", 0.1912, 0.7685, 0.6047], ["O", 0.7892, 0.341, 0.5022], ["O", 0.0813, 0.1243, 0.8643], ["Ti", 0.3958, 0.059, 0.7647], ["N", 0.1188, 0.5896, 0.9746], ["Ti", 0.7366, 0.4891, 0.9012], ["O", 0.0468, 0.9445, 0.9238], ["Ti", 0.4509, 0.2376, 0.6193], ["O", 0.3443, 0.8448, 0.5749], ["O", 0.8577, 0.588, 0.6558], ["Ti", 0.2566, 0.8645, 0.822], ["O", 0.8825, 0.9011, 0.7428], ["O", 0.7198, 0.3292, 0.9063], ["O", 0.7343, 0.4466, 0.8264], ["O", 0.6027, 0.3037, 0.7645], ["O", 0.7052, 0.3773, 0.678], ["Ti", 0.103, 0.0334, 0.6548], ["O", 0.7608, 0.1747, 0.824], ["Ti", 0.7224, 0.8426, 0.7542], ["Ti", 0.0325, 0.5957, 0.9156], ["O", 0.7796, 0.3354, 0.5966], ["O", 0.2545, 0.944, 0.873], ["O", 0.1341, 0.4675, 0.8919], ["Ti", 0.533, 0.9955, 0.6765], ["O", 0.1357, 0.136, 0.4811], ["O", 0.1904, 0.4322, 0.5457], ["Ti", 0.5382, 0.9684, 0.8403], ["O", 0.3713, 0.9895, 0.7073], ["N", 0.425, 0.5307, 0.513], ["Ti", 0.3906, 0.6889, 0.5391], ["N", 0.5832, 0.8179, 0.8627], ["Ti", 0.5398, 0.7742, 0.6159], ["O", 0.2108, 0.0131, 0.7879], ["Ti", 0.6278, 0.2493, 0.7013], ["O", 0.1948, 0.1639, 0.6634], ["Ti", 0.2936, 0.8399, 0.6915], ["O", 0.5592, 0.245, 0.5741], ["O", 0.0462, 0.2565, 0.941], ["O", 0.3447, 0.7696, 0.4906], ["O", 0.1369, 0.9152, 0.7108], ["Ti", 0.7465, 0.8333, 0.8452], ["O", 0.9756, 0.0874, 0.6934], ["O", 0.7763, 0.7453, 0.7975], ["Ti", 0.4662, 0.6447, 0.7391], ["O", 0.1185, 0.6868, 0.8803], ["Ti", 0.8929, 0.0002, 0.5686], ["O", 0.9576, 0.3638, 0.6819], ["O", 0.3094, 0.2015, 0.7614], ["O", 0.3695, 0.8809, 0.984], ["O", 0.3041, 0.4239, 0.9656], ["Ti", 0.5791, 0.4124, 0.8079], ["N", 0.9779, 0.5131, 0.518], ["O", 0.2391, 0.6506, 0.5632], ["O", 0.6074, 0.5704, 0.8781], ["O", 0.897, 0.519, 0.8906], ["O", 0.4679, 0.0008, 0.5127], ["O", 0.2128, 0.4132, 0.7062], ["Ti", 0.0801, 0.5431, 0.5696], ["O", 0.7765, 0.1048, 0.552], ["O", 0.8594, 0.9765, 0.8668], ["N", 0.5869, 0.1569, 0.6497], ["Ti", 0.4283, 0.9828, 0.5693], ["O", 0.3741, 0.5224, 0.8863], ["O", 0.6909, 0.7313, 0.6186], ["O", 0.9561, 0.4584, 0.5962], ["O", 0.209, 0.9129, 0.6369], ["Ti", 0.4936, 0.683, 0.885], ["Ti", 0.089, 0.4845, 0.6817], ["O", 0.1322, 0.646, 0.4725], ["O", 0.492, 0.7125, 0.9424], ["O", 0.4338, 0.5556, 0.6886], ["Ti", 0.3482, 0.5447, 0.6395], ["Ti", 0.7018, 0.188, 0.5959], ["O", 0.5802, 0.0715, 0.8846], ["Ti", 0.8286, 0.0075, 0.6832], ["O", 0.2614, 0.2537, 0.8978], ["O", 0.2311, 0.0627, 0.9618], ["Ti", 0.8442, 0.4426, 0.5452], ["O", 0.2149, 0.5647, 0.8017], ["O", 0.8264, 0.7604, 0.8887], ["O", 0.6181, 0.6352, 0.471], ["Ti", 0.2426, 0.5891, 0.8588], ["Ti", 0.15, 0.1796, 0.7928], ["O", 0.2628, 0.7012, 0.6539], ["Ti", 0.1026, 0.3024, 0.885], ["O", 0.9607, 0.7348, 0.9505]]}, "structure_after_r2scan": {"lattice_angstrom": [[11.229, 0.0, 0.0], [0.0, 11.229, 0.0], [0.0, 0.0, 30.641]], "sites_fractional": [["Ge", 0.0285, 0.0279, 0.4621], ["Ge", 0.2423, 0.2322, 0.4557], ["Ge", 0.0288, 0.5311, 0.46], ["Ge", 0.2437, 0.7349, 0.4469], ["Ge", 0.5269, 0.0326, 0.4592], ["Ge", 0.7343, 0.2482, 0.4565], ["Ge", 0.5081, 0.5271, 0.4576], ["Ge", 0.7275, 0.7335, 0.4473], ["Ge", 0.3766, 0.1207, 0.4105], ["Ge", 0.3772, 0.6196, 0.4042], ["Ge", 0.8776, 0.1276, 0.4155], ["Ge", 0.8789, 0.6196, 0.4107], ["Si", 0.1314, 0.3818, 0.4154], ["Si", 0.1292, 0.887, 0.4131], ["Si", 0.621, 0.3826, 0.4132], ["Si", 0.6248, 0.8871, 0.411], ["Si", 0.2513, 0.9994, 0.3657], ["Si", 0.2475, 0.4944, 0.3649], ["Si", 0.7542, 0.0035, 0.3673], ["Si", 0.7488, 0.4979, 0.3667], ["Ge", 0.0039, 0.2556, 0.3689], ["Ge", 0.0034, 0.7561, 0.3676], ["Ge", 0.5015, 0.2545, 0.367], ["Ge", 0.5038, 0.7581, 0.3652], ["Ge", 0.1264, 0.1236, 0.3207], ["Ge", 0.3736, 0.3764, 0.3207], ["Ge", 0.1264, 0.6236, 0.3207], ["Ge", 0.3736, 0.8764, 0.3207], ["Ge", 0.6264, 0.1236, 0.3207], ["Ge", 0.8736, 0.3764, 0.3207], ["Ge", 0.6264, 0.6236, 0.3207], ["Ge", 0.8736, 0.8764, 0.3207], ["Ge", 0.0014, 0.9986, 0.2738], ["Ge", 0.2486, 0.2514, 0.2738], ["Ge", 0.0014, 0.4986, 0.2738], ["Ge", 0.2486, 0.7514, 0.2738], ["Ge", 0.5014, 0.9986, 0.2738], ["Ge", 0.7486, 0.2514, 0.2738], ["Ge", 0.5014, 0.4986, 0.2738], ["Ge", 0.7486, 0.7514, 0.2738], ["Ge", 0.3736, 0.1236, 0.228], ["Ge", 0.3736, 0.6236, 0.228], ["Ge", 0.8736, 0.1236, 0.228], ["Ge", 0.8736, 0.6236, 0.228], ["Si", 0.1264, 0.3764, 0.228], ["Si", 0.1264, 0.8764, 0.228], ["Si", 0.6264, 0.3764, 0.228], ["Si", 0.6264, 0.8764, 0.228], ["Si", 0.2486, 0.9986, 0.1832], ["Si", 0.2486, 0.4986, 0.1832], ["Si", 0.7486, 0.9986, 0.1832], ["Si", 0.7486, 0.4986, 0.1832], ["Ge", 0.0014, 0.2514, 0.1832], ["Ge", 0.0014, 0.7514, 0.1832], ["Ge", 0.5014, 0.2514, 0.1832], ["Ge", 0.5014, 0.7514, 0.1832], ["Ge", 0.1264, 0.1236, 0.1374], ["Ge", 0.3736, 0.3764, 0.1374], ["Ge", 0.1264, 0.6236, 0.1374], ["Ge", 0.3736, 0.8764, 0.1374], ["Ge", 0.6264, 0.1236, 0.1374], ["Ge", 0.8736, 0.3764, 0.1374], ["Ge", 0.6264, 0.6236, 0.1374], ["Ge", 0.8736, 0.8764, 0.1374], ["Ge", 0.0016, 0.9964, 0.0884], ["Ge", 0.2517, 0.2484, 0.0907], ["Ge", 0.9986, 0.4987, 0.0932], ["Ge", 0.2499, 0.7495, 0.0909], ["Ge", 0.502, 0.9978, 0.0905], ["Ge", 0.752, 0.248, 0.0902], ["Ge", 0.4992, 0.4984, 0.089], ["Ge", 0.7464, 0.7534, 0.0899], ["Ge", 0.377, 0.1227, 0.0441], ["Ge", 0.3649, 0.6191, 0.0429], ["Ge", 0.8743, 0.1207, 0.0413], ["Ge", 0.8694, 0.6192, 0.0475], ["Si", 0.1241, 0.3756, 0.0494], ["Si", 0.128, 0.8692, 0.0434], ["Si", 0.6263, 0.3715, 0.0451], ["Si", 0.6222, 0.875, 0.0425], ["Si", 0.2721, 0.9774, 0.0034], ["Si", 0.2211, 0.5043, 0.0023], ["Si", 0.7271, 0.0155, 0.9998], ["Si", 0.7676, 0.4759, 0.0039], ["Ge", 0.9864, 0.2786, 0.0005], ["Ge", 0.0272, 0.7052, 0.0035], ["Ge", 0.5253, 0.2282, 0.9975], ["Ge", 0.4712, 0.7662, 0.9978], ["Ti", 0.6719, 0.1145, 0.7784], ["O", 0.3694, 0.1016, 0.5952], ["N", 0.7728, 0.1424, 0.7236], ["O", 0.3393, 0.7201, 0.8511], ["O", 0.3386, 0.7319, 0.7374], ["Ti", 0.8879, 0.8602, 0.9227], ["O", 0.9793, 0.9743, 0.5133], ["O", 0.7612, 0.5672, 0.5506], ["N", 0.6755, 0.944, 0.7973], ["O", 0.4084, 0.2705, 0.6756], ["O", 0.9429, 0.2874, 0.8541], ["Ti", 0.1509, 0.0121, 0.9106], ["Ti", 0.3487, 0.3921, 0.5376], ["O", 0.8017, 0.055, 0.6305], ["O", 0.0005, 0.0657, 0.7956], ["O", 0.0271, 0.0244, 0.6026], ["O", 0.9678, 0.5432, 0.8035], ["O", 0.872, 0.3851, 0.9897], ["Ti", 0.8883, 0.4065, 0.8173], ["O", 0.0764, 0.598, 0.7183], ["Ti", 0.0487, 0.9162, 0.759], ["N", 0.1078, 0.7921, 0.7928], ["O", 0.5455, 0.0855, 0.7269], ["O", 0.411, 0.9084, 0.8007], ["O", 0.7956, 0.9425, 0.9613], ["O", 0.3436, 0.2713, 0.4985], ["O", 0.4518, 0.6218, 0.6025], ["Ti", 0.5847, 0.2307, 0.8946], ["O", 0.7791, 0.7908, 0.4974], ["O", 0.1838, 0.4914, 0.629], ["Ti", 0.8918, 0.7288, 0.6243], ["O", 0.679, 0.9184, 0.6955], ["O", 0.091, 0.2263, 0.7379], ["O", 0.3933, 0.3849, 0.5991], ["Ti", 0.9129, 0.1064, 0.8441], ["N", 0.0433, 0.692, 0.5998], ["O", 0.8454, 0.8279, 0.5741], ["N", 0.4867, 0.2776, 0.9418], ["O", 0.5555, 0.9394, 0.6071], ["O", 0.4963, 0.5223, 0.7805], ["O", 0.6365, 0.1167, 0.981], ["Ti", 0.8456, 0.4211, 0.6423], ["O", 0.8922, 0.3296, 0.7652], ["O", 0.4662, 0.8162, 0.6655], ["O", 0.5585, 0.7543, 0.5491], ["Ti", 0.7229, 0.7235, 0.547], ["Ti", 0.2679, 0.2476, 0.7007], ["O", 0.9141, 0.851, 0.6597], ["Ti", 0.9317, 0.2348, 0.7201], ["O", 0.627, 0.1452, 0.4761], ["O", 0.5091, 0.1072, 0.803], ["O", 0.6038, 0.7197, 0.737], ["Ti", 0.0865, 0.6238, 0.7774], ["O", 0.1576, 0.2626, 0.8281], ["Ti", 0.3563, 0.366, 0.9192], ["O", 0.7099, 0.5308, 0.9598], ["O", 0.5124, 0.3202, 0.8519], ["Ti", 0.1982, 0.7548, 0.6038], ["O", 0.7939, 0.3329, 0.5006], ["O", 0.0468, 0.113, 0.8838], ["Ti", 0.3996, 0.0458, 0.7618], ["N", 0.1157, 0.5864, 0.9761], ["Ti", 0.7319, 0.4841, 0.9027], ["O", 0.0461, 0.9056, 0.926], ["Ti", 0.4577, 0.2245, 0.6157], ["O", 0.3524, 0.8333, 0.5747], ["O", 0.8611, 0.5761, 0.6526], ["Ti", 0.259, 0.8529, 0.821], ["O", 0.8862, 0.8884, 0.7427], ["O", 0.7162, 0.3223, 0.9056], ["O", 0.7299, 0.4382, 0.8248], ["O", 0.6083, 0.2909, 0.7615], ["O", 0.7261, 0.3556, 0.6775], ["Ti", 0.1047, 0.016, 0.6543], ["O", 0.7663, 0.1604, 0.8229], ["Ti", 0.726, 0.8282, 0.7544], ["Ti", 0.0287, 0.584, 0.9175], ["O", 0.7869, 0.3232, 0.5941], ["O", 0.2444, 0.9403, 0.8693], ["O", 0.1303, 0.4591, 0.892], ["Ti", 0.5383, 0.9825, 0.6748], ["O", 0.133, 0.1377, 0.4798], ["O", 0.1962, 0.4217, 0.5425], ["Ti", 0.538, 0.9639, 0.8395], ["O", 0.3774, 0.9763, 0.7051], ["N", 0.4289, 0.5238, 0.5107], ["Ti", 0.3958, 0.6807, 0.5366], ["N", 0.5799, 0.8133, 0.8629], ["Ti", 0.5439, 0.7631, 0.6138], ["O", 0.2183, 0.9986, 0.7832], ["Ti", 0.6404, 0.2327, 0.7003], ["O", 0.1942, 0.1473, 0.6623], ["Ti", 0.2984, 0.826, 0.6899], ["O", 0.5682, 0.2284, 0.5712], ["O", 0.0399, 0.2755, 0.9461], ["O", 0.3472, 0.7637, 0.49], ["O", 0.1401, 0.9006, 0.7091], ["Ti", 0.7438, 0.8229, 0.8458], ["O", 0.9777, 0.0752, 0.6927], ["O", 0.7782, 0.7343, 0.7984], ["Ti", 0.4719, 0.6314, 0.7361], ["O", 0.1141, 0.6772, 0.8819], ["Ti", 0.9025, 0.9852, 0.5652], ["O", 0.9716, 0.357, 0.6773], ["O", 0.3125, 0.1888, 0.7562], ["O", 0.3668, 0.8817, 0.9844], ["O", 0.3005, 0.4202, 0.9706], ["Ti", 0.5795, 0.3995, 0.8046], ["N", 0.9843, 0.5071, 0.5162], ["O", 0.2444, 0.6394, 0.5617], ["O", 0.6043, 0.5667, 0.8789], ["O", 0.8917, 0.5134, 0.8934], ["O", 0.4705, 0.9916, 0.5109], ["O", 0.2159, 0.4027, 0.7061], ["Ti", 0.0886, 0.5316, 0.5663], ["O", 0.7854, 0.0913, 0.5508], ["O", 0.8548, 0.9596, 0.8675], ["N", 0.59, 0.146, 0.6479], ["Ti", 0.4339, 0.9721, 0.5674], ["O", 0.3687, 0.5149, 0.8884], ["O", 0.6955, 0.7217, 0.6163], ["O", 0.965, 0.4456, 0.5933], ["O", 0.2151, 0.8986, 0.6359], ["Ti", 0.4925, 0.6804, 0.8861], ["Ti", 0.0991, 0.4774, 0.6795], ["O", 0.1325, 0.6469, 0.4721], ["O", 0.489, 0.7114, 0.9435], ["O", 0.4413, 0.5401, 0.6863], ["Ti", 0.3573, 0.5291, 0.6364], ["Ti", 0.7093, 0.1749, 0.5941], ["O", 0.5734, 0.0688, 0.8836], ["Ti", 0.834, 0.9903, 0.6816], ["O", 0.2541, 0.2512, 0.9027], ["O", 0.2157, 0.0523, 0.9632], ["Ti", 0.8518, 0.4322, 0.5427], ["O", 0.2117, 0.5507, 0.8035], ["O", 0.8106, 0.7473, 0.8916], ["O", 0.6213, 0.6334, 0.4708], ["Ti", 0.2377, 0.5812, 0.8607], ["Ti", 0.1568, 0.1615, 0.7868], ["O", 0.2692, 0.6871, 0.653], ["Ti", 0.0959, 0.2908, 0.8905], ["O", 0.9453, 0.718, 0.9525]]}, "definitions": "The barrier for holes is the channel's valence edge less the insulator's, and that for electrons is the insulator's conduction edge less the channel's. By our own rule, the glass's valence edge passes over one filled level for every 20 anions, which in oxides usually puts it 0.2 to 0.7 eV under the highest, and with nitrogen can put it further. Its conduction edge passes over up to as many empty levels that are spread over fewer than ten atoms.", "run_times": ["r²SCAN and HSE06 on the channel's crystal in our DFT code (8 atoms): 227 s on 16 vCPUs (AMD EPYC).", "melt, quench and vibrations of the glass with PET-MAD, 6 runs (105 atoms): 2,280 to 2,873 s each on 4 vCPUs (AMD EPYC).", "r²SCAN relaxation of the glass in our DFT code, 6 runs (105 atoms): 161 to 489 s each on 16 vCPUs (AMD EPYC).", "levels of the glass in our DFT code, once with HSE06 and twice with dielectric-dependent PBE0, 6 runs (105 atoms): 326 to 529 s each on 16 vCPUs (AMD EPYC, Intel Xeon).", "melt and quench of the insulator on the channel with PET-MAD, 10 runs (231 atoms): 1,015 to 1,447 s each on 16 vCPUs (AMD EPYC).", "r²SCAN relaxation of the stack in our DFT code, 10 runs (231 atoms): 223 to 638 s each on 16 vCPUs (AMD EPYC, Intel Xeon)."]}